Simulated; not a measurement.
{"formula": "CuFe2V3O12", "space_group": "P-1", "property": "band gap and magnetic moments under pressure", "method": {"name": "r²SCAN+U (U = 2.5 eV on Fe and 1 eV on V), from cells of slightly less and more volume with the shape and atoms relaxed, at 0 K", "program": "dft", "known_error": "In our tests of r²SCAN on nine mostly stiff crystals without moments, the gap's dE/d ln V was on average 1.0 eV from the measured one and its dE/dP 7 meV per GPa, though a soft crystal's error per GPa can be many times that, and those tests say nothing of a magnet's slopes."}, "notes": ["The remaining notes are on the crystal's structure and ground state.", "r²SCAN binds monovalent Cu in oxides too weakly against divalent Cu and the metal, by about 0.1 eV for each Cu atom in our test against measurement. So it makes Cu₂O unstable against CuO and Cu, though the real one is stable.", "In our tests on oxides, the gap in r²SCAN with a U missed measured ones by 0.5 eV on average, and was about as often too wide as too narrow.", "r²SCAN+U can choose the wrong magnetic order, or give one to a crystal that really has none."], "caution": "Some of these results are doubtful; see the notes after them.", "values": {"gap_slope_with_pressure_meV_per_GPa": null, "gap_slope_with_log_volume_eV": null, "least_direct_gap_slope_with_log_volume_eV": null, "log_moment_slope_with_log_volume": 0.05, "hydrostatic_bulk_modulus_GPa": 69.8}, "structure": {"cell": {"a": 6.628, "b": 8.056, "c": 9.735, "alpha": 106.55, "beta": 102.49, "gamma": 102.08}, "sites": [["Cu", "2i", 0.2516, 0.2365, 0.2452], ["Fe", "2i", 0.1209, 0.5678, 0.3901], ["Fe", "2i", 0.4488, 0.2913, 0.9884], ["V", "2i", 0.0905, 0.7767, 0.1109], ["V", "2i", 0.265, 0.8321, 0.7303], ["V", "2i", 0.3826, 0.4044, 0.6682], ["O", "2i", -0.0001, 0.7167, 0.7245], ["O", "2i", 0.0811, 0.6578, 0.2307], ["O", "2i", 0.1609, 0.2803, 0.0139], ["O", "2i", 0.167, 0.4779, 0.5865], ["O", "2i", 0.1629, 0.0005, 0.2135], ["O", "2i", 0.27, 0.7356, 0.0131], ["O", "2i", 0.2621, 0.8029, 0.5531], ["O", "2i", 0.3144, 0.0493, 0.8244], ["O", "2i", 0.3413, 0.1981, 0.5768], ["O", "2i", 0.3686, 0.4812, 0.3521], ["O", "2i", 0.423, 0.4393, 0.8591], ["O", "2i", 0.5, 0.231, 0.1864]], "relaxed_in": "r²SCAN+U (U = 2.5 eV on Fe and 1 eV on V)", "starting_structure": "a calculated one from the Materials Project"}, "ground_state": {"method": "r²SCAN+U", "program": "dft", "energy_above_hull_meV_per_atom": 48, "band_gap_eV": 0.87, "magnetic_order": "antiferromagnetic"}, "notes_on_the_results": {"notes": ["With 2% less and more volume (steps of 0.02 in ln V), and the shape and atoms relaxed, in the same magnetic order, the pressure changes by +1.38 and −1.41 GPa, which is a bulk modulus of 69.8 GPa. Each 1% of volume changes a by 0.03%, b by 0.44% and c by 0.57%, and the angles too.", "The r²SCAN+U gap changes by +21 meV when squeezed and by −10 meV when stretched. Those make no single slope. The squeezed side alone gives a dE/d ln V of −1.07 eV and the stretched side −0.49, and neither counts as a result.", "The least direct gap changes by +27 meV when squeezed and by −15 meV when stretched. Those make no single slope. The squeezed side alone gives a dE/d ln V of −1.36 eV and the stretched side −0.74, and neither counts as a result.", "The integral of the spin density's size, which is 0.54 μB per atom, changes by −0.09% when squeezed and by +0.11% when stretched, so d ln m/d ln V is 0.05."]}, "run_times": {"this_property": ["r²SCAN+U relaxation in a fixed cell, 11 runs (72 atoms, 60 k-points, spin-polarised): from 6.3 min (2 steps) to 13 min (7 steps) on 16 vCPUs (Intel Xeon), summing to 1.7 h.", "r²SCAN+U single point with band energies, 3 runs (72 atoms, 60 k-points, spin-polarised): from 5.1 min (bands at 54 k-points) to 7.5 min (bands at 55 k-points) on 16 vCPUs (Intel Xeon), summing to 19 min.", "Together these used 32 vCPU-hours."]}}